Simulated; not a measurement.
{"formula": "Bi4Ti3O12", "space_group": "Aea2", "property": "electronic permittivity and Born charges", "method": {"name": "HSE06 perturbation theory, with the ions held, on the structure from r²SCAN", "program": "dft", "known_error": "In our tests of HSE06 on 19 crystals without moments, the electronic permittivity was typically 2% from the measured one, and at worst 35% too low."}, "notes": ["The indices and the reflectance, at normal incidence, hold well below the gap and above the vibrations, and the polarisability is by Clausius and Mossotti's relation. A single permittivity is a mean over directions, and the single index and the reflectance follow from the mean electronic permittivity. The principal indices are listed lowest first, and the birefringence is their spread.", "Tensors have x along a and y in the plane of a and b, and a Born tensor is that of the atom at its site's listed position, with a row for each direction of the field. An element's sites are numbered in the structure's order.", "The values leave out spin–orbit coupling.", "The remaining notes are on the crystal's structure and ground state.", "With spin–orbit coupling a gap in r²SCAN is usually too narrow, so it needn't be nearer the real one than the gap without."], "caution": "Some of these results are doubtful; see the notes after them.", "structure": {"cell": {"a": 5.425, "b": 33.003, "c": 5.478}, "sites": [["Bi", "8b", 0.0006, 0.0662, 0], ["Bi", "8b", 0.023, 0.2114, 0.0219], ["Ti", "4a", 0, 0, 0.4551], ["Ti", "8b", 0.002, 0.3723, 0.9498], ["O", "8b", 0.0578, 0.1801, 0.4408], ["O", "8b", 0.0701, 0.4416, 0.9042], ["O", "8b", 0.2059, 0.3766, 0.6389], ["O", "8b", 0.2272, 0.11, 0.7009], ["O", "8b", 0.2387, 0.2501, 0.7443], ["O", "8b", 0.2454, 0.0092, 0.1687]], "relaxed_in": "r²SCAN", "starting_structure": "a calculated one from the Materials Project"}, "values": {"electronic_permittivity": 5.75, "refractive_index": 2.4, "principal_refractive_indices": [2.372, 2.374, 2.449], "birefringence": 0.076, "reflectance_below_the_gap": 0.169, "electronic_polarisability_Å3_per_formula_unit": 35.9, "electronic_permittivity_tensor": [[6.0, 0, 0], [0, 5.64, 0], [0, 0, 5.63]], "born_charges_e": [{"site": "Bi1", "mean": 4.86, "tensor": [[5.31, -0.1, -0.11], [0.07, 4.49, -0.19], [-0.02, 0.08, 4.77]]}, {"site": "Bi2", "mean": 4.72, "tensor": [[4.82, -0.43, -0.22], [-0.82, 4.5, -0.48], [-0.31, -0.09, 4.85]]}, {"site": "Ti1", "mean": 5.86, "tensor": [[6.74, 0.11, 0], [0.55, 5.25, 0], [0, 0, 5.59]]}, {"site": "Ti2", "mean": 5.53, "tensor": [[5.8, 0.45, -0.22], [0.4, 5.65, 0.6], [0.11, 0.21, 5.13]]}, {"site": "O1", "mean": -2.9, "tensor": [[-2.12, -1.08, -0.17], [-1.11, -4.55, 0.61], [-0.25, 0.34, -2.04]]}, {"site": "O2", "mean": -3.05, "tensor": [[-2.87, 0.37, -0.53], [0.38, -3.42, -0.44], [-0.58, -0.26, -2.86]]}, {"site": "O3", "mean": -3.0, "tensor": [[-3.81, 0.55, 1.37], [0.73, -2.21, 0.12], [1.47, 0.26, -2.98]]}, {"site": "O4", "mean": -3.02, "tensor": [[-3.5, 0.52, -0.67], [0.41, -2.1, 0.44], [-0.59, 0.31, -3.46]]}, {"site": "O5", "mean": -2.91, "tensor": [[-3.0, 0.47, -0.19], [0.22, -2.7, 0.24], [0.17, 0.2, -3.02]]}, {"site": "O6", "mean": -3.16, "tensor": [[-4.01, 0.64, 1.55], [0.54, -2.29, -0.06], [1.45, -0.2, -3.18]]}]}, "measured": ["Measured on Bi4Ti3O12 (phase not stated): refractive index 2.59 (single crystal)."], "ground_state": {"method": "r²SCAN", "program": "dft", "energy_above_hull_meV_per_atom": 0, "magnetic_order": "none"}, "notes_on_the_results": {"notes": ["The structure's stability wasn't tested in HSE06. In r²SCAN a vibration at Γ is imaginary, at 54i cm⁻¹.", "The remaining notes are on the crystal's structure and ground state.", "The ground state's band edges weren't searched for again with spin–orbit coupling, so its gap with that may be too wide.", "Without spin–orbit coupling, a wide gap in r²SCAN of an oxide of Bi is typically within about 10% of the measured edge of absorption."]}, "run_times": {"this_property": ["HSE06 single point (38 atoms, 24 k-points): 96 s on 16 vCPUs (AMD EPYC).", "HSE06 DFPT permittivity and Born charges with their ground state (38 atoms, 24 k-points): 3.4 h on 32 vCPUs (AMD EPYC).", "Together these used 108 vCPU-hours."]}}